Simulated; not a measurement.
{"formula": "Y4RuRh2", "space_group": "I4/mmm", "property": "optical response and colour of a metal", "method": {"name": "r²SCAN", "program": "dft", "known_error": "In our tests on 21 metals, its reflectance near 633 nm missed the measured one by 4 percentage points in the median, but by 19 to 28 in copper, TiN and AuAl₂, and in an earlier test by 38 in VN."}, "notes": ["The spectrum is that of independent particles, without local fields or spin–orbit coupling. The free electrons' damping isn't calculated, but taken as 0.1 eV. The transitions between bands are smeared by 0.1 eV, and their lifetimes, which would smooth peaks and dips, are left out.", "A reflectance is a flat surface's at normal incidence, and the colour is that of its mirror reflection in daylight. They and ε are means over polarisations. The film is free-standing and has that mean ε, and the sunlight is AM1.5G. The sphere is far smaller than the wavelength, and a value for a range is a mean over photon energy.", "The lowest plasmon is taken as the first energy at which ε₁ rises through zero with an ε₂ under 2, or under 5 if that zero is sharp. The strongest peak of energy loss can lie far higher. Over 8 eV ε₁ often grazes zero, so the plasmon can be many eV wide, and another zero could have counted. Its energy hasn't been tested against measurement."], "values": {"unscreened_plasma_energy_of_free_electrons_eV": 4.33, "least_unscreened_plasma_energy_over_polarisations_eV": 4.17, "polarisation_of_plasmon_and_onset": "none, as they are those of the mean ε", "lowest_plasmon_eV": 11.04, "interband_onset_eV": null, "reflectance_percent": {"450 nm": 47, "550 nm": 44, "633 nm": 48, "650 nm": 50}, "permittivity_at_633_nm": {"ε1": -1.5, "ε2": 12}, "interband_ε2": {"0.5 eV": 47, "0.75 eV": 36, "1 eV": 39, "1.25 eV": 29, "1.5 eV": 18, "2 eV": 12, "3 eV": 12, "5 eV": 8.7}, "plasmonic_quality_−ε1/ε2_at_633_nm": 0.12, "colour_CIELAB": {"L*": 73, "a*": 3, "b*": -2, "C*": 3}, "sunlight_absorbed_by_an_opaque_piece_percent": 42, "daylight_through_a_10_nm_film_percent": 34, "width_of_hyperbolic_range_eV": 0.0, "absorption_of_a_small_sphere_in_water_um2_per_um3": {"400 to 700 nm": 19, "700 to 1350 nm": 6.3}, "mean_interband_ε2_from_800_to_2500_nm": 33}, "structure": {"cell": {"a": 6.786, "c": 6.85}, "sites": [["Y", "8f", 0.25, 0.25, 0.25], ["Ru", "2a", 0, 0, 0], ["Rh", "4c", 0, 0.5, 0]], "relaxed_in": "r²SCAN", "starting_structure": "a calculated one from the Alexandria database"}, "ground_state": {"method": "r²SCAN", "program": "dft", "energy_above_hull_meV_per_atom": 70, "magnetic_order": "none"}, "notes_on_the_results": {"notes": ["The free electrons' plasma energy is 4.33 eV (4.4 across c and 4.2 along c). The mean ε₁ first rises through zero at 2.10 eV, but with an ε₂ of 12 that is too damped to count as a plasmon. The lowest zero that is sharp, or has little loss, is the plasmon at 11.04 eV.", "The mean ε₂ of the transitions between bands is already over 1 at 0.3 eV, the lowest energy that is looked at, so no onset is given. A clear window, in which it stays under 1 just above the plasmon, is looked for only where the plasmon lies under 5 eV.", "At 633 nm, depending on the polarisation, it reflects 47% across c and 51% along c, a contrast of 4 points.", "The absorption of a small sphere of it in water has no strong, clear peak between 0.5 and 5 eV, but rises to 58 μm² per μm³ by 5 eV. The sphere's plasmon needs ε₁ near −3.5 and a small ε₂.", "From 2.04 eV to 2.35 eV, ε₁ is negative for one polarisation and positive for another, and that is the widest of several such stretches. But to count as hyperbolic it has to be larger in size than ε₂ in both, and no such range is 0.05 eV wide. Within that stretch it comes nearest at 2.14 eV, where ε is 1.1 + 12i across c and −1.3 + 13i along c."]}, "run_times": {"this_property": ["r²SCAN single point with independent-particle optics (7 atoms, 8×8×8 k-mesh, 129 bands, k·p interpolation between the k-points): 87 s on 4 vCPUs (Intel Xeon)."]}}